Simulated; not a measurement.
{"formula": "ScNiPdGa", "space_group": "F-43m", "property": "plasma frequency and Fermi velocity", "method": {"name": "r²SCAN", "program": "The DFT code and BoltzTraP2 26.3.1", "known_error": "In our tests on 28 metals, its plasma frequencies missed the measured ones by 13% in the median and were mostly too high, most of all in the magnets Fe and FeSn, at 1.7 and 2.6 times the measured."}, "notes": ["BoltzTraP2 interpolated the bands from 120 irreducible k-points. The sums over the Fermi surface are at 300 K, without spin–orbit coupling. The plasma frequency is Drude's, unscreened. All electrons are taken to have one mean free path λ, which isn't calculated. Correlations that make electrons heavier are left out."], "values": {"plasma_frequency_eV": 5.67, "rms_fermi_velocity_1e5_m_per_s": 5.89, "resistivity_times_mean_free_path_1e-16_ohm_m2": 9.16}, "structure": {"cell": {"a": 6.179}, "sites": [["Sc", "4a", 0, 0, 0], ["Ni", "4c", 0.25, 0.25, 0.25], ["Pd", "4d", 0.75, 0.75, 0.75], ["Ga", "4b", 0.5, 0.5, 0.5]], "relaxed_in": "r²SCAN", "starting_structure": "a calculated one from the Open Quantum Materials Database"}, "ground_state": {"method": "r²SCAN", "program": "dft", "energy_above_hull_meV_per_atom": 49, "magnetic_order": "none"}, "notes_on_the_results": {"notes": ["On their own k-mesh, these sums have 0.52 states per eV and atom at the Fermi level."]}, "run_times": {"this_property": ["r²SCAN single point with band energies, 3 runs (4 atoms, 9×9×9 k-mesh): from 8 s (bands at 56 k-points) to 19 s (bands at 320 k-points) on 4 vCPUs (AMD EPYC), summing to 37 s.", "BoltzTraP2, band interpolation and Boltzmann transport, 2 runs (4 atoms, 4 bands): 8 s (56 irreducible k-points) and 9 s (120 irreducible k-points) on 4 vCPUs (AMD EPYC).", "Together these used 3.6 vCPU-minutes."]}}